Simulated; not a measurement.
{"formula": "MnTi2O4", "space_group": "I4_1/a", "property": "surface energy and band edges", "of": {"face": "(1 0 1)", "termination": "half a plane of Ti, with Mn at 0.63 Å beneath it as cut"}, "method": {"name": "r²SCAN+U (U = 1.7 eV on Mn and 1.4 eV on Ti) on a slab", "program": "dft", "known_error": "Magnets with a gap are untested, and on ten faces of other crystals ionisation energies were on average 0.8 eV too low in r²SCAN and 0.4 eV off in HSE06, and up to 1.7 and 1.1 too low. No slab in those tests had a U."}, "notes": ["The slab was started in the crystal's magnetic order, and no other was tried at the face.", "The band edges are the crystal's own, and leave out the face's states in the gap.", "The moments are sizes, for each element's outermost atoms, however deep those lie. Each is within a sphere whose radius is about 0.4 of its atom's shortest bond, so a change in that bond at the face changes the value by that alone.", "The cut leaves half of one plane on each side, and a face that ends in a whole plane can have very different values.", "The cut breaks 9.2 Ti–O (2.00 to 2.11 Å) and 6.1 Mn–O (2.06 Å) bonds per nm², for the two new faces together.", "The slab is bare and stoichiometric. A learned potential (PET-OMat) chose its cut and starting positions, from which r²SCAN+U relaxed it, with its middle held. A reconstruction may have been missed.", "The remaining notes are on the crystal's structure and ground state.", "In our tests on oxides, the gap in r²SCAN with a U missed measured ones by 0.5 eV on average, and was about as often too wide as too narrow.", "r²SCAN+U can choose the wrong magnetic order, or give one to a crystal that really has none.", "With a U, an order of the d orbitals can distort a crystal far more than it really does."], "caution": "Some of these results are doubtful; see the notes after them.", "values": {"surface_energy_J_per_m2": 1.41, "ionisation_energy_eV": 3.89, "electron_affinity_eV": 3.14, "gap_at_face_eV": 0.64, "filled_surface_states_above_valence_top_eV": 0.11, "tensile_surface_stress_averaged_over_directions_N_per_m": 1.3, "outer_atoms_move_out_from_slab_middle_A": {"Ti": -0.15}, "moment_within_spheres_of_topmost_atoms_μB": {"Ti": 1.14, "Mn": 4.02}, "their_moment_within_spheres_in_the_crystal_μB": {"Ti": 0.67, "Mn": 4.06}}, "structure": {"origin_choice": 2, "cell": {"a": 6.106, "c": 8.739}, "sites": [["Mn", "4a", 0, 0.25, 0.125], ["Ti", "8d", 0, 0, 0.5], ["O", "16f", 0.0119, 0.026, 0.7404]], "relaxed_in": "r²SCAN+U (U = 1.7 eV on Mn and 1.4 eV on Ti)", "starting_structure": "a calculated one from the Materials Project", "slab": {"atoms": 112, "thickness_A": 20.0, "surface_cell": {"a": 6.14, "b": 10.6, "gamma": 89.6}}}, "ground_state": {"method": "r²SCAN+U", "program": "dft", "energy_above_hull_meV_per_atom": 0, "magnetic_order": "ferrimagnetic", "kind_of_order_is_decided_in_this_method": false}, "notes_on_the_results": {"notes": ["A calculation of the band edges in HSE06 failed.", "In the slab's middle, the orbitals that have a U started from the crystal's own filling. Near its faces they went on from a thinner slab's, which had started from that too. The free atoms were slightly shaken. Some or all of the outer Ti ions ended in another filling than the crystal's. The outer ions' other fillings weren't searched, and one may lie lower.", "The remaining notes are on the crystal's structure and ground state.", "The crystal's relaxation began in space group Fd-3m with 14 atoms in the primitive cell, and didn't keep that symmetry.", "The lowest calculated mixture of competing phases rests on the fitted energy of Mn, with which that metal's compounds are usually off by 0.1 eV for each of its atoms, and seldom by over 0.3. Alloys and other metal-rich compounds of Mn are left out in r²SCAN+U, and one of them might lower the mixture.", "The magnetic order is undecided, since the lowest states are too close to rank with confidence.", "The gap depends on the order: in r²SCAN+U and on the same k-points, another state, with opposed spins and no net moment, has a gap that is 0.29 eV wider."]}, "run_times": {"this_property": ["The learned potential PET-OMat, first guess at the structure, which DFT may not use (14 atoms): 7 s on 4 vCPUs (Intel Xeon).", "The learned potential PET-OMat, screening and relaxations of candidate slabs, 3 runs (at most 96 atoms): from 98 s (1 face) to 5.7 min (13 faces) on 16 vCPUs (AMD EPYC), summing to 10 min.", "r²SCAN+U single point, 30 runs (spin-polarised): from 16 s (14 atoms, 200 k-points) to 51 min (140 atoms, 16 k-points, cell with vacuum) on 16 vCPUs, summing to 2.9 h.", "r²SCAN+U single point (140 atoms, 49 k-points, spin-polarised, cell with vacuum): 24 min on 32 vCPUs (AMD EPYC).", "r²SCAN+U relaxation in a fixed cell, 15 runs (spin-polarised): from 49 s (14 atoms, 200 k-points, 6 steps) to 37 min (112 atoms, 12 k-points, cell with vacuum, 16 steps) on 16 vCPUs (AMD EPYC), summing to 2.7 h.", "r²SCAN+U single point with band energies, 6 runs (spin-polarised): from 12 s (14 atoms, 5×5×5 k-mesh, bands at 1 k-point) to 16 min (140 atoms, 16 k-points, bands at 20 k-points, cell with vacuum) on 16 vCPUs (AMD EPYC), summing to 51 min.", "r²SCAN+U single point with band energies (14 atoms, 48 k-points, bands at 1 k-point, spin-polarised): 18 s on 4 vCPUs (AMD EPYC).", "HSE06 single point (14 atoms, 48 k-points, spin-polarised): 50 s on 16 vCPUs (AMD EPYC).", "HSE06 single point, with its SCF unconverged, 2 runs (42 atoms, 9 k-points, spin-polarised, cell with vacuum): 5.5 min each on 16 vCPUs (AMD EPYC).", "HSE06 single point, with its SCF unconverged, 3 runs (84 atoms, spin-polarised, cell with vacuum): from 14 min to 18 min (both of those: 4 k-points) on 32 vCPUs (AMD EPYC), summing to 45 min.", "HSE06 single point, 2 runs (42 atoms, 9 k-points, spin-polarised, cell with vacuum): 75 to 90 min each on 16 vCPUs (AMD EPYC).", "HSE06 single point, 2 runs (84 atoms, 4 k-points, spin-polarised, cell with vacuum): 4.1 to 4.5 h each on 32 vCPUs (AMD EPYC).", "HSE06 single point, unfinished (84 atoms, 6 k-points, spin-polarised, cell with vacuum): 5.0 h on 32 vCPUs (AMD EPYC).", "Together these used 627 vCPU-hours.", "These runs were for 6 cuts of its faces together."]}}